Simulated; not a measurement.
{"formula": "Rb2AgYbCl6", "space_group": "Fm-3m", "property": "a calculation that gave no result", "of": {"calculation": "an absorption spectrum", "settings": {"gap": "HSE06", "wavelength": 589, "thickness": 500}}, "method": {"name": "an absorption spectrum, for the crystal as relaxed in r²SCAN+rVV10", "program": "dft"}, "notes": ["The remaining notes are on the crystal's structure and ground state.", "r²SCAN binds trivalent Yb too weakly, by about 0.6 eV for each Yb atom beyond its usual error, and divalent YbCl₂ by 0.4, in our tests against measurement. It also puts Yb's filled 4f levels too high, which narrows the gap of a compound of divalent Yb or closes it.", "Beside the open 4f shell of trivalent Ce, Eu or Yb, the gap in r²SCAN+rVV10 usually opens at the 4f levels, and was 4 to 8 times too narrow in our tests on five oxides.", "r²SCAN+rVV10 can choose the wrong magnetic order, or give one to a crystal that really has none."], "caution": "The crystal's structure or ground state is in some doubt; see the notes after the results.", "structure": {"cell": {"a": 10.454}, "sites": [["Rb", "8c", 0.25, 0.25, 0.25], ["Ag", "4a", 0, 0, 0], ["Yb", "4b", 0.5, 0.5, 0.5], ["Cl", "24e", 0.2532, 0, 0]], "relaxed_in": "r²SCAN+rVV10", "starting_structure": "a guess, made by putting other elements into another crystal's structure, and relaxing or resizing it with learned potentials"}, "ground_state": {"method": "r²SCAN+rVV10", "program": "dft", "energy_above_hull_meV_per_atom": 0, "magnetic_order": "antiferromagnetic"}, "notes_on_the_results": {"notes": ["It stopped with an error.", "The remaining notes are on the crystal's structure and ground state.", "A distortion to a lower symmetry strains the crystal by up to 0.5% and shifts atoms by up to 0.02 Å, which is averaged out in the structure that is given."]}, "run_times": {"this_calculation": ["r²SCAN+rVV10 single point with independent-particle optics, stopped by an error, 3 runs (20 atoms, 64 k-points, 111 empty bands, spin-polarised): 36 to 89 s each on 16 vCPUs (Intel Xeon), summing to 2.9 min.", "r²SCAN+rVV10 single point with independent-particle optics (20 atoms, 64 k-points, 1 k-point for the optics, 36 empty bands, spin-polarised): 64 s on 16 vCPUs (Intel Xeon).", "Together these used 63 vCPU-minutes."]}}